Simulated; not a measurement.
{"formula": "CuPO4", "space_group": "P2_1/c", "property": "effective masses", "method": {"name": "r²SCAN without spin–orbit coupling or phonons, as the bare bands' conductivity masses, averaged over each edge's carriers at 300 K", "program": "The DFT code and BoltzTraP2 26.3.1", "known_error": "We have no test on the edges of a gap that may lie between d levels, whose masses depend strongly on the functional."}, "notes": ["A carrier's mass is the harmonic mean over directions.", "The distance to the next band is the least at one k-point, among the states within 0.1 eV of the edge.", "Coordinates of k are in the reciprocal axes of the conventional cell."], "caution": "Some of these results are doubtful; see the notes after them.", "values": {"electron_mass_mₑ": 2.7, "electron_masses_by_direction_mₑ": {"at 19° from c": 1.4, "along b": 2.7, "at 19° from the normal to the bc plane": 21}, "electron_density_of_states_mass_mₑ": 5.2, "effective_density_of_conduction_states_at_300_K_per_cm3": 3e+20, "conduction_bottom_at": "Γ", "distance_to_the_next_conduction_band_eV": 0.27, "hole_mass_mₑ": 2.8, "hole_masses_by_direction_mₑ": {"along b": 1.9, "at 17° from the normal to the bc plane": 2.8, "at 17° from c": 5.4}, "hole_density_of_states_mass_mₑ": 2.9, "effective_density_of_valence_states_at_300_K_per_cm3": 1.3e+20, "valence_top_at": "zone-boundary point k = (0.5, 0, 0)", "distance_to_the_next_valence_band_eV": 0.07}, "structure": {"cell": {"a": 4.644, "b": 8.533, "c": 7.673, "beta": 117.66}, "sites": [["Cu", "2a", 0, 0, 0], ["Cu", "2d", 0.5, 0, 0.5], ["P", "4e", 0.1395, 0.1775, 0.6878], ["O", "4e", 0.1322, 0.1408, 0.2069], ["O", "4e", 0.1742, 0.6263, 0.9908], ["O", "4e", 0.2056, 0.1122, 0.889], ["O", "4e", 0.4451, 0.1377, 0.6651]], "relaxed_in": "r²SCAN", "starting_structure": "a calculated one from the Materials Project"}, "ground_state": {"method": "r²SCAN", "program": "dft", "energy_above_hull_meV_per_atom": 89, "magnetic_order": "none"}, "notes_on_the_results": {"notes": ["The gap of these bands, 0.49 eV, is well under HSE06's with spin–orbit coupling, 1.66, but HSE06 can overstate the gaps of such compounds, so either may be the nearer.", "The remaining notes are on the crystal's structure and ground state.", "Another structure of this formula, one built by analogy with a form of AuPO₄, in space group C2/c, lies 15 meV per atom below the crystal.", "In r²SCAN, a gap as narrow as this crystal's is often half the real one, or less."]}, "run_times": {"this_property": ["r²SCAN single point with band energies, 7 runs (24 atoms, 84 k-points): from 9 s (bands at 1 k-point) to 64 s (bands at 320 k-points) on 16 vCPUs, summing to 3.7 min.", "BoltzTraP2, band interpolation and Boltzmann transport (24 atoms, 10 bands, 680 irreducible k-points): 38 s on 4 vCPUs (AMD EPYC).", "Together these used 61 vCPU-minutes."]}}